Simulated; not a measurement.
{"formula": "SnO2", "space_group": "Pbcn", "property": "surface energy and band edges", "of": {"face": "(0 1 0)", "termination": "2 O, with 2 Sn at 0.25 Å beneath it as cut"}, "method": {"name": "r²SCAN on a slab, with HSE06 for the band edges that are marked so", "program": "dft", "known_error": "In our tests on ten faces, ionisation energies were on average 0.4 eV off in HSE06 and 0.8 in r²SCAN, and up to 1.1 and 1.7 too low (MgO), and seven faces' affinities 0.3 and 0.4 eV off on average, and up to 0.9 and 1.2; the surface energy is untested."}, "notes": ["The band edges are the crystal's own, and leave out the face's states in the gap.", "The cut breaks 16.0 Sn–O (2.06 to 2.10 Å) bonds per nm², for the two new faces together.", "The slab is bare and stoichiometric. A learned potential (PET-OMat) chose its cut and starting positions, from which r²SCAN relaxed it, with its middle held. A reconstruction may have been missed.", "The values leave out spin–orbit coupling.", "The remaining notes are on the crystal's structure and ground state.", "A real form can lie above another if it is made at high pressure or temperature. DFT can also misrank two forms, as r²SCAN puts rutile above anatase, and hcp Co above bcc.", "The gap of an oxide of Zn, Cd, In or tetravalent Sn in r²SCAN is often half the real one."], "values": {"surface_energy_J_per_m2": 1.68, "ionisation_energy_eV": 7.65, "electron_affinity_eV": 5.71, "ionisation_energy_hse06_eV": 8.52, "electron_affinity_hse06_eV": 5.5, "gap_at_face_eV": 1.8, "filled_surface_states_above_valence_top_eV": 0.15, "tensile_surface_stress_averaged_over_directions_N_per_m": 0.3, "outer_atoms_move_out_from_slab_middle_A": {"O": 0.09}}, "measured": ["Measured on SnO2 (P42/mnm): electron affinity 4.5 eV.", "Measured on SnO2 (P42/mnm): electron affinity 4.9 eV.", "Measured on SnO2 (phase not stated): electron affinity 4.3 eV (conduction band minimum relative to vacuum).", "Measured on SnO2 (rutile, P42/mnm): ionisation energy 8.5 eV.", "Measured on SnO2 (P42/mnm): ionisation energy 7.9 eV (valence band maximum relative to vacuum).", "Measured on SnO2 (P42/mnm): ionisation energy 7.9 eV."], "structure": {"cell": {"a": 4.721, "b": 5.758, "c": 15.903}, "sites": [["Sn", "4c", 0, 0.0297, 0.25], ["Sn", "8d", 0.0028, 0.3476, 0.084], ["O", "8d", 0.2082, 0.3745, 0.5294], ["O", "8d", 0.2128, 0.0719, 0.3622], ["O", "8d", 0.2271, 0.3035, 0.1949]], "relaxed_in": "r²SCAN", "starting_structure": "a calculated one from the Materials Project", "slab": {"atoms": 108, "thickness_A": 17.3, "surface_cell": {"a": 4.72, "b": 15.9, "gamma": 90.0}}}, "ground_state": {"method": "r²SCAN", "program": "dft", "energy_above_hull_meV_per_atom": 11, "magnetic_order": "none"}, "notes_on_the_results": {"notes": ["The remaining notes are on the crystal's structure and ground state.", "The crystal lies 11 meV per atom above another structure of this formula, one from the Materials Project in space group P4_2/mnm."]}, "run_times": {"this_property": ["The learned potential PET-OMat, first guess at the structure, which DFT may not use (36 atoms): 14 s on 4 vCPUs (AMD EPYC).", "The learned potential PET-OMat, screening and relaxations of candidate slabs, 4 runs: from 1.8 min (at most 128 atoms, 1 face) to 10 min (at most 128 atoms, 11 faces) on 16 vCPUs (AMD EPYC), summing to 19 min.", "r²SCAN relaxation in a fixed cell, 6 runs (cell with vacuum): from 13 s (36 atoms, 12 k-points, 5 steps) to 2.5 min (180 atoms, 6 k-points, 6 steps) on 16 vCPUs (AMD EPYC), summing to 6.3 min.", "r²SCAN single point, 7 runs (cell with vacuum): from 13 s (36 atoms, 20 k-points) to 1.8 min (180 atoms, 6 k-points) on 16 vCPUs (AMD EPYC), summing to 5.2 min.", "r²SCAN single point, 5 runs: from 20 s (36 atoms, 9 k-points, cell with vacuum) to 43 s (72 atoms, 3 k-points, cell with vacuum) on 4 vCPUs (AMD EPYC), summing to 2.9 min.", "r²SCAN single point with band energies, 3 runs (cell with vacuum): from 54 s (72 atoms, 20 k-points, bands at 28 k-points) to 4.7 min (180 atoms, 6 k-points, bands at 14 k-points) on 16 vCPUs (AMD EPYC), summing to 7.3 min.", "r²SCAN single point with band energies, 2 runs (36 atoms, bands at 1 k-point): 22 s (18 k-points) and 30 s (30 k-points) on 4 vCPUs (AMD EPYC).", "HSE06 single point (36 atoms, 30 k-points): 30 s on 16 vCPUs (AMD EPYC).", "HSE06 single point, 3 runs (cell with vacuum): from 33 s (36 atoms, 9 k-points) to 2.2 min (108 atoms, 2 k-points) on 16 vCPUs (AMD EPYC), summing to 4.2 min.", "Together these used 12 vCPU-hours.", "These runs were for 3 cuts of its faces together."]}}